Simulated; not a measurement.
{"formula": "MnPt3", "space_group": "Pm-3m", "property": "relaxed structure and formation energy", "method": {"name": "r²SCAN", "program": "our DFT code", "known_error": "On magnetic metals in our tests, it missed measured formation enthalpies by 0.08 eV per atom and volumes by 2% on average."}, "notes": ["A learned potential took the relaxation's first steps, and DFT finished it. No distortion of lower symmetry was looked for, except any that an order of spins or orbitals brings, so the crystal may be unstable against one.", "The values with spin–orbit coupling rest on a further run, with no atom moved and the spins started along c. All the others leave it out. In our tests on six compounds, our DFT code and VASP differed by 0.01 eV per atom on average in the coupling's effect on the formation energy.", "The hull is built from a list of measured and predicted phases of these elements, in the same method. Most of those were relaxed by a learned potential and then loosely by DFT, which in a few left the potential's cell as it was.", "In our tests the cohesive energies of 22 transition metals missed by 0.4 eV per atom on average, and a compound carries its elements' errors in proportion.", "The states at the Fermi level are averaged over about 0.1 eV.", "The formation energy is relative to antiferromagnetic δ-Mn (lower in r²SCAN than its usual form) and fcc Pt.", "r²SCAN can give a metal moments that are too large, or that the real one lacks, and can choose the wrong order."], "values": {"formation_energy_eV_per_atom": -0.515, "energy_above_hull_meV_per_atom": 0, "cohesive_energy_eV_per_atom": 5.58, "band_gap_eV": 0.0, "states_at_fermi_level_per_eV_per_atom": 0.72, "unenhanced_sommerfeld_coefficient_mJ_per_K2_per_mol_of_atoms": 1.7, "density_g_per_cm3": 17.8, "volume_Å3_per_atom": 14.93, "magnetic_order": "ferromagnetic", "kind_of_order_is_decided_in_this_method": true, "net_moment_μB_per_formula_unit": 4.55, "formation_energy_with_spin_orbit_eV_per_atom": -0.492, "band_gap_with_spin_orbit_eV": 0.0, "states_at_fermi_level_with_spin_orbit_per_eV_per_atom": 0.74, "dimensions_of_bonding": 3, "is_polar": false, "nearest_neighbours_Å": {"Mn–Pt": 2.76}, "neighbours": {"Mn": "12 Pt at 2.76 Å [cuboctahedron]", "Pt": "4 Mn at 2.76 Å and 8 Pt at 2.76 Å [cuboctahedron]"}, "shortest_distances_of_other_pairs_Å": {"Mn–Mn": 3.91}, "lowest_mixture_of_other_formulas": [{"formula": "Mn3Pt7", "space_group": "C2/m", "share_of_atoms": 0.625, "formation_energy_eV_per_atom": -0.544, "structure_is_from": "Alexandria"}, {"formula": "MnPt5", "space_group": "Cmmm", "share_of_atoms": 0.375, "formation_energy_eV_per_atom": -0.357, "structure_is_from": "Alexandria"}], "energy_above_that_mixture_meV_per_atom": -41}, "measured": ["Measured at an unlisted temperature: a = 3.900 Å (Buschow et al., Journal of Magnetism and Magnetic Materials 38, 1, 1983; COD 1523341). The relaxed volume is 0.7% larger.", "The measured magnetic order is ferromagnetic, by magnetisation measurements, on epitaxial films (Meng et al., arXiv:2604.06619, 2026).", "The measured net moment is 4.04 ± 0.08 μB per formula unit, on a bulk sample (quoted by Wierman and Kirby, Journal of Magnetism and Magnetic Materials, 1996).", "The measured ordered moment of its Mn atoms is 3.6 μB (quoted by Galanakis and Şaşıoğlu, arXiv:1110.2156, 2011).", "The measured ordered moment of its Pt atoms is 0.17 μB, at 77 K, by neutron diffraction (Pickart and Nathans, Journal of Applied Physics, 1962).", "The measured Curie temperature is about 390 K, on a bulk sample (quoted by Meng et al., arXiv:2604.06619, 2026).", "A real order can be non-collinear, or repeat over a longer distance than any of the few arrangements that are calculated.", "A measured moment includes the orbital part, which a calculation without spin–orbit coupling leaves out.", "An ordered moment that is measured by neutrons includes the orbital part, and in an antiferromagnet is lowered by zero-point fluctuations of the spins, while a calculated one is the spin within a sphere.", "Measured: saturation moment per atom 1.01 μB.", "Measured: saturation moment per atom 1.01 μB (Cu3Au type, 0 K, ordered state).", "Measured: volume 14.83 Å³/atom (diffraction).", "Measured: volume 14.80 Å³/atom (diffraction)."], "structure": {"cell": {"a": 3.909}, "sites": [["Mn", "1a", 0, 0, 0], ["Pt", "3c", 0, 0.5, 0.5]], "relaxed_in": "r²SCAN", "before_relaxation": {"source": "a measured one from the Crystallography Open Database", "space_group": "Pm-3m", "cell": {"a": 3.9}, "sites": [["Mn", "1a", 0, 0, 0], ["Pt", "3c", 0, 0.5, 0.5]]}}, "notes_on_the_results": {"notes": ["Learned potentials relaxed some other structures of this formula and put them higher, and DFT didn't calculate them, so one may still be lower. The nearest are in space groups I4/mmm and P6_3/mmc, and are estimated to lie about 35 and 60 meV per atom higher.", "The relaxed crystal is itself among the listed phases, one from the Materials Project, and the Materials Project or the COD lists a sample in its space group."]}, "run_times": {"relaxation_and_ground_state": ["Our DFT code, r²SCAN single point, 7 runs (spin-polarised): from 8 s (8 atoms, 7×7×7 k-mesh, light settings) to 36 s (8 atoms, 432 k-points, light settings) on 4 vCPUs, summing to 2.1 min.", "Our DFT code, r²SCAN single point, 2 runs (spin-polarised): 9 s (16 atoms, 256 k-points, light settings) and 27 s (8 atoms, 1,728 k-points) on 16 vCPUs (AMD EPYC).", "Our DFT code, r²SCAN relaxation (4 atoms, 686 k-points, spin-polarised, 4 steps): 49 s on 4 vCPUs (Intel Xeon).", "Our DFT code, r²SCAN relaxation, 2 runs (spin-polarised): 15 s (4 atoms, 3,456 k-points, 4 steps) and 3.0 min (8 atoms, 1,728 k-points, 5 steps) on 16 vCPUs (AMD EPYC).", "Our DFT code, r²SCAN single point with band energies (4 atoms, 3,456 k-points, bands at 140 k-points, spin-polarised): 59 s on 4 vCPUs (Intel Xeon).", "Our DFT code, r²SCAN single point with density of states (4 atoms, 2,916 k-points, spin-polarised): 20 s on 4 vCPUs (Intel Xeon 6975P-C).", "Our DFT code, r²SCAN+SOC single point with density of states (4 atoms, 2,916 k-points): 3.6 min on 16 vCPUs (Intel Xeon).", "Together these used 2.3 vCPU-hours."]}}